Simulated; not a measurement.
{"formula": "CaFeP4O12", "space_group": "C2/c", "property": "magnetic ground state among collinear orders", "method": {"name": "r²SCAN+U (U = 2.5 eV on Fe)", "program": "dft", "known_error": "On oxides and halides with a U in our tests, it told rightly whether a magnet has a net moment or is an antiferromagnet in 158 of 184, missed measured ordered moments by 0.3 μB on average, and gave an order to 10 of 11 that really have none. Its competing phases and elements may have used one too. Put on one zero, their energies agreed within 0.13 meV per atom in nine of ten, but about one magnetic run in fifty ended in another state."}, "notes": ["The moments are spins alone, and a site's is that within a sphere whose radius is about 0.4 of its atom's shortest bond.", "In our tests on oxides, the gap in r²SCAN with a U missed measured ones by 0.5 eV on average, and was about as often too wide as too narrow."], "caution": "Some of these results are doubtful; see the notes after them.", "structure": {"cell": {"a": 12.355, "b": 8.741, "c": 9.964, "beta": 119.43}, "sites": [["Ca", "4e", 0, 0.549, 0.25], ["Fe", "4c", 0.25, 0.25, 0], ["P", "8f", 0.0043, 0.2208, 0.472], ["P", "8f", 0.1912, 0.0021, 0.6982], ["O", "8f", 0.0402, 0.3595, 0.4198], ["O", "8f", 0.0522, 0.2392, 0.9252], ["O", "8f", 0.0871, 0.1198, 0.1756], ["O", "8f", 0.1233, 0.1119, 0.5523], ["O", "8f", 0.2098, 0.4214, 0.8209], ["O", "8f", 0.2294, 0.0854, 0.8438]], "relaxed_in": "r²SCAN+U (U = 2.5 eV on Fe)", "starting_structure": "a calculated one from the Materials Project"}, "values": {"magnetic_order": "antiferromagnetic", "kind_of_order_is_decided_in_this_method": true, "net_moment_μB_per_formula_unit": 0.0, "site_moments_μB": {"Fe": [3.47, -3.47]}, "list_of_orders": [{"order": "the ground state's order (spins opposed in all of the Fe–Fe pairs at 5.72 Å and all at 6.63 Å)", "energy_meV_per_magnetic_atom": -1.9}, {"order": "spins opposed in none of the Fe–Fe pairs at 5.72 Å and all at 6.63 Å", "energy_meV_per_magnetic_atom": -1.9}, {"order": "spins opposed in none of the Fe–Fe pairs at 5.72 Å and half at 6.63 Å", "energy_meV_per_magnetic_atom": -1.0}, {"order": "spins opposed in half of the Fe–Fe pairs at 5.72 Å and half at 6.63 Å", "energy_meV_per_magnetic_atom": -0.9}, {"order": "parallel spins", "energy_meV_per_magnetic_atom": 0}]}, "ground_state": {"method": "r²SCAN+U", "program": "dft", "energy_above_hull_meV_per_atom": 0}, "notes_on_the_results": {"notes": ["By their coarse meshes of k-points, the list's energies can be several meV off.", "Spins are opposed in all of the Fe–Fe pairs at 5.72 Å and in all at 6.63 Å. The spins form alternating (001) layers, 4.3 Å apart.", "This is the lowest state found from eight collinear starts. The list's distances and energies, per Fe, are from rougher runs with fewer k-points, on the structure relaxed from parallel spins. With the full k-points, and relaxed only where that promised a gain, this state lies 1.9 meV per Fe below parallel spins. Relaxing this order promised next to no gain, so its structure is the one to which the parallel start relaxed. The list leaves out further states, from −0.9 up.", "The electrons with a U may settle in several states, and this is the lowest that a search found in this cell."]}}